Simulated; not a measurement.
{"series": "Loss of NH2Me from Al(NH2Me)Z3 as a neutral molecule, in the gas", "what_changes": "the ligand Z, which stays", "about": "These values are gathered from the members' own records, and the series may have further members that aren't given here. A pair of members is compared in the methods that have both. The methods disagree on it if two put it in opposite orders, each by more than any stated margin, and it's otherwise too close to tell if one is within that margin. Signs are counted likewise. A percentage is null where the mean size is within the margin. Agreement between methods doesn't show that they're right.", "quantities": [{"quantity": "the reaction's enthalpy at 298 K, in kJ/mol", "methods_and_checks": ["Single points, in Gaussian bases, on PBE0-D3(BJ) structures, with shared vibrational and spin–orbit terms. CCSD(T) is in a triple-zeta basis, with MP2's correction to quadruple zeta. A member may never have been made. The check that follows covers only the members that are marked as within it. On 25 measured binding enthalpies of neutral ligands (mostly CO on transition metals, and amines and ethers on group 13), ωB97M-V is off by a mean of 13 kJ/mol (12%), and misses the marks that were set beforehand."], "members": [{"member": "AlH3(NH2Me) (Z = H)", "note": "It's within the check.", "ωB97M-V": 127.3, "PBE0-D3(BJ)": 131.4, "r²SCAN-D4": 134.1, "ωB97M(2)": 127.8, "CCSD(T)": 128.3}, {"member": "AlMe3(NH2Me) (Z = Me)", "note": "It's within the check.", "ωB97M-V": 109.5, "PBE0-D3(BJ)": 110.7, "r²SCAN-D4": 112.8, "ωB97M(2)": 110.1, "CCSD(T)": 112.7}, {"member": "AlEt3(NH2Me) (Z = Et)", "note": "It's within the check.", "ωB97M-V": 113.8, "PBE0-D3(BJ)": 113.9, "r²SCAN-D4": 115.5, "ωB97M(2)": 113.3, "CCSD(T)": 116.3}, {"member": "AlF3(NH2Me) (Z = F)", "note": "It's within the check.", "ωB97M-V": 179.3, "PBE0-D3(BJ)": 180.8, "r²SCAN-D4": 183.8, "ωB97M(2)": 179.5, "CCSD(T)": 178.8}, {"member": "AlCl3(NH2Me) (Z = Cl)", "note": "It's within the check.", "ωB97M-V": 173.1, "PBE0-D3(BJ)": 175.0, "r²SCAN-D4": 174.4, "ωB97M(2)": 174.3, "CCSD(T)": 173.0}, {"member": "AlBr3(NH2Me) (Z = Br)", "note": "It's within the check.", "ωB97M-V": 169.4, "PBE0-D3(BJ)": 170.5, "r²SCAN-D4": 168.6, "ωB97M(2)": 170.6, "CCSD(T)": 171.4}], "agreement": {"margin": 4.0, "all methods": {"on_each_member's_sign": {"agree": 6, "disagree": 0}, "on_each_pair's_order": {"agree": 13, "disagree": 0, "too_close_to_tell": 2}}, "PBE0-D3(BJ) against ωB97M-V": {"on_each_member's_sign": {"agree": 6, "disagree": 0}, "on_each_pair's_order": {"agree": 13, "disagree": 0, "too_close_to_tell": 2}, "mean_difference": 1.65, "mean_absolute_difference_as_percent_of_the_mean_size": 1.1, "mean_absolute_difference_in_changes_between_members_as_percent_of_their_mean_size": 4.0}, "r²SCAN-D4 against ωB97M-V": {"on_each_member's_sign": {"agree": 6, "disagree": 0}, "on_each_pair's_order": {"agree": 13, "disagree": 0, "too_close_to_tell": 2}, "mean_difference": 2.8, "mean_absolute_difference_as_percent_of_the_mean_size": 2.1, "mean_absolute_difference_in_changes_between_members_as_percent_of_their_mean_size": 8.6}, "ωB97M(2) against ωB97M-V": {"on_each_member's_sign": {"agree": 6, "disagree": 0}, "on_each_pair's_order": {"agree": 13, "disagree": 0, "too_close_to_tell": 2}, "mean_difference": 0.533, "mean_absolute_difference_as_percent_of_the_mean_size": 0.5, "mean_absolute_difference_in_changes_between_members_as_percent_of_their_mean_size": 2.0}, "CCSD(T) against ωB97M-V": {"on_each_member's_sign": {"agree": 6, "disagree": 0}, "on_each_pair's_order": {"agree": 13, "disagree": 0, "too_close_to_tell": 2}, "mean_difference": 1.35, "mean_absolute_difference_as_percent_of_the_mean_size": 1.1, "mean_absolute_difference_in_changes_between_members_as_percent_of_their_mean_size": 4.8}}}, {"quantity": "the length of the bond that breaks, in Å", "methods_and_checks": ["Relaxed in PBE0-D3(BJ), in the DFT code. On 33 measured gas-phase bond lengths, PBE0-D3(BJ) is off by a mean of 0.009 Å (0.5%), and passes the marks that were set beforehand."], "members": [{"member": "AlH3(NH2Me) (Z = H)", "PBE0-D3(BJ)": 2.045}, {"member": "AlMe3(NH2Me) (Z = Me)", "PBE0-D3(BJ)": 2.066}, {"member": "AlEt3(NH2Me) (Z = Et)", "PBE0-D3(BJ)": 2.061}, {"member": "AlF3(NH2Me) (Z = F)", "PBE0-D3(BJ)": 1.981}, {"member": "AlCl3(NH2Me) (Z = Cl)", "PBE0-D3(BJ)": 1.986}, {"member": "AlBr3(NH2Me) (Z = Br)", "PBE0-D3(BJ)": 1.991}]}]}